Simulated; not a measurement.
{"formula": "Ba2YUS6", "space_group": "P2_1/c", "property": "refractive index and optical absorption", "method": {"name": "r²SCAN+rVV10 by independent particles, moved to HSE06's gap, without excitons, local fields, phonons or spin–orbit coupling", "program": "dft", "known_error": "We have no test on magnets, and in our tests on 54 other crystals with direct gaps over 1.2 eV, it missed the refractive index measured below the gap by 3% on average."}, "notes": ["In a magnet one shift for all transitions is crude, and those within an ion's own shell, which colour many such crystals, are missing. With uranium, spin–orbit coupling could lower the edge by anything from almost nothing to about 1.2 eV, and no value from this spectrum is corrected for that. If p, d or f levels of uranium form a band edge, spin–orbit coupling mixes them, which can brighten a weak or forbidden transition, though not one that parity forbids. r²SCAN+rVV10 misplaces the f levels of uranium, so the transitions from or to them are unreliable.", "Spin–orbit coupling, which is left out, splits a partly filled f shell, and may change the gap and this spectrum markedly.", "The onsets share the error of HSE06's gap. We have no test on such magnets, and in our tests on four magnetic dioxides of actinides HSE06 missed the measured gap by 0.3 eV on average.", "The remaining notes are on the crystal's structure and ground state.", "A partly filled 5f shell has several states in r²SCAN, and a calculation can end in one that is up to 0.1 eV per atom above the lowest, with another gap and another ranking of the magnetic orders.", "The ground state's moments on uranium are the spins alone, without the orbital moments that spin–orbit coupling brings. The real moments on uranium, and their order, may be quite different, or they may vanish.", "r²SCAN puts the filled 5f levels of uranium too high and the empty ones too low, so the real gap may be much wider than r²SCAN's.", "With spin–orbit coupling a gap in r²SCAN+rVV10 is usually too narrow, so it needn't be nearer the real one than the gap without.", "r²SCAN+rVV10 can choose the wrong magnetic order, or give one to a crystal that really has none."], "caution": "The crystal's structure or ground state is in some doubt; see the notes after the results.", "structure": {"cell": {"a": 7.168, "b": 7.399, "c": 12.529, "beta": 124.9}, "sites": [["Ba", "4e", 0.2658, 0.0605, 0.7498], ["Y", "2a", 0, 0, 0], ["U", "2d", 0.5, 0, 0.5], ["S", "4e", 0.1704, 0.0169, 0.2546], ["S", "4e", 0.2501, 0.6988, 0.0432], ["S", "4e", 0.3473, 0.2086, 0.0446]], "relaxed_in": "r²SCAN+rVV10", "starting_structure": "a calculated one from the Alexandria database"}, "values": {"refractive_index_at_long_wavelengths": 2.36, "electronic_permittivity": 5.58, "refractive_index_at_589_nm": 2.51, "refractive_index_at_589_nm_by_polarisation": {"nearly perpendicular to the bc plane": 2.5, "at 3° from c": 2.51, "along b": 2.51}, "birefringence_at_long_wavelengths": 0.009, "birefringence_at_589_nm": 0.011, "abbe_number": null, "onset_of_direct_absorption_at_1_per_μm_eV": 3.16, "onset_above_band_gap_eV": 0.55, "onset_of_direct_absorption_at_10_per_μm_eV": 3.3, "direct_absorption_at_589_nm_per_μm": 0, "efficiency_of_an_ideal_solar_cell_0.5_μm_thick_by_direct_absorption_percent": 3.0}, "ground_state": {"method": "r²SCAN+rVV10", "program": "dft", "energy_above_hull_meV_per_atom": 0, "magnetic_order": "antiferromagnetic"}, "notes_on_the_results": {"notes": ["Every transition is moved up by 1.24 eV, which makes the least direct gap 2.64 eV, as in HSE06. The band gap in HSE06 is 2.61 eV, and without phonons nothing is absorbed between the two.", "The transition across r²SCAN+rVV10's least direct gap is forbidden or nearly so: its Kane energy 2|p|²/m is under 0.01 eV. The first transition at that point whose mean Kane energy is 1 eV or more lies 2.28 eV higher.", "Direct absorption that is under 1 per μm, but can still matter in a thick piece, begins at the least direct gap of 2.64 eV.", "The polarisations' onsets lie close together: their spread, from where one reaches 1 per μm to where all do, is 0.04 eV.", "Up to 10 eV, the mean ε₂, smoothed by 0.1 eV, has peaks of 5.1 at 4.1 eV, 7.4 at 6.1 eV and 6.1 at 8.6 eV.", "The mean index rises by 0.1398 from 656 to 486 nm, for an Abbe number of 10.8, which doesn't count, since the crystal absorbs at or near those wavelengths.", "Sunlight (AM1.5G) offers 4.9 mA/cm² above the band gap of 2.61 eV, of which a film 500 nm thick on a mirror, with no reflection at its front, absorbs 1.4. With only the radiative loss of a perfect absorber with that gap, a film's efficiency would be 3.0%.", "The remaining notes are on the crystal's structure and ground state.", "The spins lie 7.2 Å or more apart and hardly couple, so they would be paramagnetic at all but the lowest temperatures.", "The ground state's band edges weren't searched for again with spin–orbit coupling, so its gap with that may be too wide."]}, "run_times": {"this_property": ["HSE06 single point with band energies, 2 runs (40 atoms, 9 k-points, bands at 8 k-points, spin-polarised): 23 to 25 min each on 32 vCPUs (Intel Xeon).", "PBEsol+U single point, 2 runs (40 atoms, 2 k-points, spin-polarised): 50 to 74 s each on 4 vCPUs (Intel Xeon).", "PBEsol+U search for the lowest filling of the orbitals (40 atoms, 2 k-points, spin-polarised, light settings): 63 s on 4 vCPUs (Intel Xeon).", "r²SCAN+rVV10 single point with independent-particle optics, 2 runs (40 atoms, 36 k-points, spin-polarised): 85 s (1 k-point for the optics, 169 empty bands) and 2.2 h (302 empty bands, k·p interpolation between the k-points) on 16 vCPUs.", "Together these used 61 vCPU-hours."]}}